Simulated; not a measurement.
{"formula": "K2TlCeCl6", "space_group": "P2_1/c", "property": "electric field gradients and quadrupole couplings", "method": {"name": "r²SCAN+U (U = 1 eV on Ce)", "program": "dft", "known_error": "In our tests on 74 crystals, none a known magnet or with a U, 83 quadrupole couplings lay typically 10% from the measured ones, but small ones can be far off, and in four salts with nearly degenerate d orbitals Fe's Mössbauer splittings were mostly 1.6 to 3 times too large."}, "notes": ["The gradients are for atoms at rest. Vzz is the tensor's principal value of largest size. A coupling is the size of eQVzz/h, for the isotope's tabulated quadrupole moment Q (Stone, IAEA, INDC(NDS)-0833, 2021). A site's number counts its element's sites in the structure's order.", "Spin–orbit coupling is left out, which can move the gradients at and beside Tl and Ce. In our tests it moved some heavy elements' by next to nothing, and Bi's in Bi₂Se₃ by over half.", "We haven't compared a gradient at Tl with measurement, so the known error doesn't cover it.", "The gradients are those of the magnetic state, whose order, uneven filling of the orbitals or slight distortion can give a site a gradient or an asymmetry that the structure's symmetry forbids. Where it makes a site's atoms differ, the largest is given. An NQR line leaves out the hyperfine field of that order, which would split it.", "The remaining notes are on the crystal's structure and ground state.", "In our tests on UO₂, CeO₂ and CeF₃, the gap in r²SCAN+U was about 1 to 3 eV too narrow (against the measured gaps in Chen and Kaltsoyannis, J. Phys. Chem. C 126, 11426, 2022; Lukens et al., Chemical Science, 2023; and Itoh et al., Journal of Luminescence, 2009).", "r²SCAN+U can choose the wrong magnetic order, or give one to a crystal that really has none."], "caution": "The crystal's structure or ground state is in some doubt; see the notes after the results.", "structure": {"cell": {"a": 7.524, "b": 8.154, "c": 12.746, "beta": 122.44}, "sites": [["K", "4e", 0.2043, 0.0799, 0.7368], ["Tl", "2a", 0, 0, 0], ["Ce", "2d", 0.5, 0, 0.5], ["Cl", "4e", 0.1443, 0.1723, 0.444], ["Cl", "4e", 0.2487, 0.7207, 0.4114], ["Cl", "4e", 0.4144, 0.0748, 0.2655]], "relaxed_in": "r²SCAN+U (U = 1 eV on Ce)", "starting_structure": "a calculated one from the Alexandria database"}, "values": {"sites": {"K": {"Vzz_1e21_V_per_m2": 1.17, "asymmetry": 0.69, "isotope": "39K", "quadrupole_coupling_size_MHz": 1.71, "highest_NQR_line_MHz": 0.923}, "Tl": {"Vzz_1e21_V_per_m2": -4.72, "asymmetry": 0.3}, "Ce": {"Vzz_1e21_V_per_m2": null}, "Cl1": {"Vzz_1e21_V_per_m2": 2.51, "asymmetry": 0.44, "Vzz_axis": "at 17° to its shortest bond (to Ce)", "isotope": "35Cl", "quadrupole_coupling_size_MHz": 4.95, "highest_NQR_line_MHz": 2.55}, "Cl2": {"Vzz_1e21_V_per_m2": 3.27, "asymmetry": 0.33, "Vzz_axis": "towards a neighbouring Ce", "isotope": "35Cl", "quadrupole_coupling_size_MHz": 6.45, "highest_NQR_line_MHz": 3.28}, "Cl3": {"Vzz_1e21_V_per_m2": 2.25, "asymmetry": 0.72, "Vzz_axis": "at 19° to its shortest bond (to Ce)", "isotope": "35Cl", "quadrupole_coupling_size_MHz": 4.45, "highest_NQR_line_MHz": 2.41}}}, "ground_state": {"method": "r²SCAN+U", "program": "dft", "energy_above_hull_meV_per_atom": 34, "magnetic_order": "ferromagnetic", "kind_of_order_is_decided_in_this_method": false}, "notes_on_the_results": {"notes": ["In 10²¹ V/m², Vzz comes out as +2.48 (asymmetry 0.26) at Ce. That isn't given as a value, since the f shell may be partly filled, and this calculation can't be relied on for which of its orbitals are filled.", "By Löwdin's projections, Cl1's p orbital along the axis of Vzz holds 1.78 electrons, and the two across it 1.89 each on average; Cl2's p orbital along the axis of Vzz holds 1.79 electrons, and the two across it 1.89 each on average; Cl3's p orbital along the axis of Vzz holds 1.79 electrons, and the two across it 1.89 each on average. These counts move charge from anions to cations, so they compare only between sites with like neighbours, and to about 0.03 electron. In our tests an imbalance of under 0.2 electron followed the gradient poorly.", "The remaining notes are on the crystal's structure and ground state.", "The magnetic order is undecided, since the lowest states are too close to rank with confidence. The spins lie 7.5 Å or more apart and hardly couple, so they would be paramagnetic at all but the lowest temperatures.", "The electrons with a U may settle in several states, and this is the lowest that a search found in this cell."]}, "run_times": {"this_property": ["r²SCAN+U single point with electric field gradients (20 atoms, 60 k-points, spin-polarised): 49 s on 16 vCPUs (Intel Xeon).", "r²SCAN+U single point (20 atoms, 60 k-points, spin-polarised): 29 s on 16 vCPUs (AMD EPYC).", "Together these used 21 vCPU-minutes."]}}